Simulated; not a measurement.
{"formula": "Mn2PdCl8", "space_group": "C2/m", "property": "orbital make-up of the electronic states", "method": {"name": "r²SCAN+U+rVV10 (U = 1.7 eV on Mn), with Löwdin's projections of the states", "program": "our DFT code", "known_error": "In our tests on eleven compounds of Cr to Ni, VASP's U, which acts on other orbitals than our DFT code's, gave the d states 1 to 9 points more of the valence edge, in one made the lowest empty state another band's, and moved the d states' centre up by up to 0.4 eV and the anion's p down by up to 0.6 in the five where those were compared, while another choice of orbitals often changes a share by 10 to 60% of itself."}, "notes": ["Our DFT code projects the states on free atoms' orbitals, made orthogonal by Löwdin's method, and our own script averages over energy, so counts and shares are approximate.", "A shell's centre is the mean energy of the middle 80% of its filled states, over all its element's atoms, and its marks are the means around their 10% and 90% points. Its count includes its share of the bonds, so a formally empty shell has one too.", "Energies are from the valence-band top, and states are counted down to −12 eV, or −17 for Cl 3p. A shell may have gaps between its marks, so its centre is a mean and needn't be a level. Weight in a distant band can pull a mark far out, and the centre too.", "The U lowers the filled states of the shell that it acts on and raises the empty ones, so these figures depend on its size.", "The shares of the highest filled and the lowest empty state are means over any states that are degenerate with them. Those within 0.3 eV can differ, since a flatter band nearby can outweigh that state.", "The rest of the states lies in shells that aren't named, such as most elements' outer s, or in no orbital, as between the atoms. Most metals' empty p shells aren't projected on, so their neighbours' counts and shares take in part of that weight.", "The remaining notes are on the crystal's structure and ground state.", "In our tests on five chlorides and bromides, the gap in r²SCAN with a U was up to 1.5 eV too narrow.", "r²SCAN+U+rVV10 can choose the wrong magnetic order, or give one to a crystal that really has none."], "caution": "The crystal's structure or ground state is in some doubt; see the notes after the results.", "values": {"filled_shells": {"Mn 3d": {"electrons_per_atom": 5.1, "centre_eV": -3.68, "lower_mark_eV": -4.9, "upper_mark_eV": -1.3}, "Pd 4d": {"electrons_per_atom": 8.7, "centre_eV": -1.54, "lower_mark_eV": -4.4, "upper_mark_eV": -0.1}, "Cl 3p": {"electrons_per_atom": 5.4, "centre_eV": -2.33, "lower_mark_eV": -4.5, "upper_mark_eV": -0.6}}, "shares_within_0.3_eV_of_the_valence_band_top_percent": {"Pd 4d": 53, "Cl 3p": 42, "Mn 3d": 2, "the rest": 3}, "shares_within_0.3_eV_of_the_conduction_band_bottom_percent": {"Cl 3p": 58, "Mn 3d": 34, "Pd 4d": 5, "the rest": 2}, "shares_of_the_highest_filled_state_percent": {"Cl 3p": 49, "Pd 4d": 49, "the rest": 2}, "shares_of_the_lowest_empty_state_percent": {"Cl 3p": 59, "Mn 3d": 34, "Pd 4d": 4, "the rest": 3}}, "structure": {"cell": {"a": 10.362, "b": 6.765, "c": 8.269, "beta": 99.12}, "sites": [["Mn", "4i", 0.1254, 0, 0.3794], ["Pd", "2a", 0, 0, 0], ["Cl", "4i", 0.1037, 0, 0.6575], ["Cl", "4i", 0.3394, 0, 0.449], ["Cl", "8j", 0.1166, 0.2381, 0.162]], "relaxed_in": "r²SCAN+U+rVV10 (U = 1.7 eV on Mn)", "starting_structure": "a calculated one from the Alexandria database"}, "ground_state": {"method": "r²SCAN+U+rVV10", "program": "our DFT code", "energy_above_hull_meV_per_atom": 135, "magnetic_order": "antiferromagnetic"}, "notes_on_the_results": {"notes": ["The remaining notes are on the crystal's structure and ground state.", "The crystal's relaxation moved far from the starting structure.", "The electrons with a U may settle in several states, and this is the lowest that a search found in this cell."]}, "run_times": {"this_property": ["Our DFT code, r²SCAN+U+rVV10 single point with density of states (11 atoms, 100 k-points, 700-point k-mesh for the density of states, spin-polarised): 87 s on 16 vCPUs (Intel Xeon)."]}}